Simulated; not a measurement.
{"material": "amorphous SiO₂/largely crystalline HfO₂ with an oxide layer of 75% W and 25% Na", "family": "dipole layers between amorphous silica and largely crystalline hafnia", "design": {"dopant": "W", "codopant": "Na", "share": 25}, "added_cations_1e14_per_cm2": {"Na": 1.81, "W": 5.44}, "method": "Learned potentials made this structure. NEP89 quenched the two films, and PET-MAD relaxed them, and then, with every mass set to 25 u, melted the middle of the stack at 5000 K, held it at 3200 K for 4.5 ps, cooled it to 1400 K in 9 ps and then to 100 K, and relaxed it. r²SCAN at 500 eV (PAW, Γ point, dipole correction) then relaxed it for up to 12 steps, towards 0.12 eV/Å. Atoms tagged 0 stayed where the potentials put them, and those tagged 2 moved as one body. The undoped stacks' and crystalline oxides' values were calculated beforehand in the DFT code, with the same PAW files. A threshold shift is the vacuum step of a blank, which is the same stack with a layer of HfO₂, less this stack's.", "check_against_measurements": "This method missed its check: for six elements, differences between mean shifts were 0.32 V off, where 0.25 was allowed and predicting no change gives 0.44. That supports a large change's direction, and not its size. The other quantities are unchecked. No measured shift was compared for Na. No measured shift was compared for W.", "limits": "There is no silicon channel, gate metal or fixed charge, and the layer was put at the interface by hand. The potentials have no explicit long-range electrostatics. PET-MAD's energies favour large dipoles more than r²SCAN's do, so it probably exaggerates differences between layers. The slab's free faces can set its gap. The melt's height is fixed by an assumed volume for each oxide, which the added thickness mostly repeats.", "note": "This is one small glass. Its step scatters from glass to glass by 0.6 to 1.2 V, depending on the layer, so only the mean of many is a prediction. A state's shares are as the DFT code divides it among the atoms, and another division would give other shares.", "zero_of_the_shifts": "The blank only adds HfO₂ to HfO₂, which should shift nothing, yet its vacuum step lies 0.26 ± 0.05 V from that of the stack with no layer, for an unknown cause. So the zero of these shifts is unsure by about that much, and those from the blank were mostly more negative than the measured ones.", "threshold_shift_of_all_cells_V": {"mean": -0.614, "standard_error": 0.08, "cells": 126, "mean_from_the_stack_with_no_layer": -0.355}, "r2SCAN": {"vacuum_step_hafnia_less_silica_eV": -0.148, "slab_gap_eV": 2.532, "highest_filled_state_shares": {"O": 0.95, "Si": 0.0, "Hf": 0.04, "W": 0.01, "Na": 0.0}, "lowest_empty_state_shares": {"O": 0.39, "Si": 0.02, "Hf": 0.02, "W": 0.57, "Na": 0.0}, "threshold_shift_V": -1.269, "largest_force_left_eV_per_angstrom": 0.096, "dopants": {"Na": {"effective_coordination_number": 3.54, "oxygen_bond_angstrom": 2.298, "share_of_its_oxygens_on_Si": 0.75, "share_of_its_oxygens_on_Hf": 0.12}, "W": {"effective_coordination_number": 4.84, "oxygen_bond_angstrom": 1.856, "share_of_its_oxygens_on_Si": 0.24, "share_of_its_oxygens_on_Hf": 0.55}}, "Si_O_Si_bridges": 45, "oxygens_on_one_Si": 8, "O_O_bonds": 0}, "structure_from_the_learned_potentials": {"cell_angstrom": [10.5, 10.5, 30.0], "elements": "O O O O O O Si O O O O O Si Si O O Si O O Si O O Si Si O O O Si O Si Si O O O O O Si O O O Si O O Si Si Si O Si Si Si Si Si O O Si Si O O O O O Si O O Si O O O O O O O Hf O Hf Hf O Hf Hf Hf O Hf O O O O O O O Hf Hf O Hf Hf O O O O Hf O O O Hf O O O O Hf O O O O O Hf O O O Hf Hf Hf O Hf O O O Hf Hf O O O O O O O O O O Hf Hf O O O Hf O W O W W O O O W Na Na O O O O O O O O O O W O O W O O O", "tags": "110111010000111101000011111101010110011010100010111110011111100110000001211121212222122121212111212211212112111221112111122221221122122221211122111111111111111111111111111", "positions_angstrom": [[8.62, 2.875, 11.651], [1.634, 7.855, 13.955], [5.738, 10.232, 6.242], [7.297, 7.028, 12.647], [2.733, 5.533, 13.809], [4.116, 0.078, 10.723], [6.43, 6.566, 7.47], [9.561, 6.719, 11.127], [1.25, 0.537, 7.355], [0.655, 1.933, 5.234], [3.642, 8.702, 6.68], [6.142, 5.999, 8.992], [4.28, 0.031, 14.854], [4.806, 6.319, 9.826], [10.042, 1.339, 9.024], [9.973, 3.804, 14.683], [0.728, 7.141, 7.871], [1.693, 5.917, 11.441], [9.621, 7.134, 5.324], [8.644, 1.46, 8.209], [10.139, 5.967, 7.628], [3.02, 0.403, 5.562], [4.489, 3.684, 10.771], [9.563, 0.315, 13.704], [5.093, 6.848, 11.285], [5.932, 9.186, 12.092], [8.94, 4.922, 12.884], [2.128, 4.726, 12.474], [0.461, 9.756, 5.129], [5.791, 7.602, 12.518], [0.999, 1.764, 8.392], [4.47, 2.422, 9.767], [2.16, 6.698, 7.219], [0.966, 7.376, 9.416], [6.501, 1.109, 11.492], [4.944, 6.432, 6.756], [1.363, 0.512, 5.738], [7.652, 2.248, 9.307], [8.413, 0.122, 14.823], [7.773, 0.113, 7.983], [3.667, 1.069, 9.521], [8.379, 9.39, 5.813], [3.636, 1.19, 15.837], [7.14, 9.61, 6.87], [4.124, 10.233, 6.619], [3.674, 7.267, 7.391], [4.341, 0.516, 13.262], [10.28, 2.947, 6.219], [0.661, 7.064, 10.949], [8.834, 6.475, 12.599], [0.152, 8.682, 13.167], [7.248, 2.519, 10.899], [0.798, 3.787, 12.534], [0.056, 8.493, 7.276], [9.87, 8.713, 5.823], [5.215, 0.152, 11.938], [0.404, 9.958, 14.211], [0.91, 8.454, 11.732], [6.085, 3.67, 11.167], [3.387, 3.768, 11.975], [9.356, 9.739, 12.494], [9.252, 5.818, 6.272], [8.962, 2.128, 6.757], [4.027, 4.93, 9.858], [9.699, 3.43, 12.887], [9.746, 4.379, 5.628], [3.961, 7.389, 8.986], [6.796, 8.162, 7.533], [7.65, 5.815, 6.678], [4.055, 0.388, 8.113], [0.745, 3.134, 7.535], [2.12, 1.604, 9.522], [5.25, 6.618, 23.341], [0.129, 6.755, 19.051], [8.725, 0.593, 19.487], [1.667, 5.702, 17.96], [5.249, 2.734, 24.814], [3.541, 8.375, 20.661], [3.499, 4.03, 24.444], [0.108, 7.841, 20.721], [1.75, 2.735, 24.816], [7.001, 9.281, 24.441], [10.5, 0.251, 23.055], [6.999, 2.78, 22.859], [2.274, 1.74, 18.745], [5.252, 7.986, 24.812], [5.249, 10.427, 24.866], [5.217, 1.489, 21.23], [3.497, 2.78, 22.859], [9.011, 5.404, 18.586], [3.5, 9.281, 24.441], [8.827, 1.875, 21.2], [6.997, 4.03, 24.444], [0.268, 2.953, 20.696], [1.391, 9.686, 17.993], [1.787, 3.897, 16.649], [3.5, 0.252, 23.052], [4.635, 2.046, 18.794], [8.747, 6.617, 23.342], [0.003, 8.031, 22.855], [5.024, 6.901, 16.329], [3.464, 10.229, 19.617], [10.5, 9.278, 24.443], [1.729, 1.453, 21.2], [3.501, 5.503, 23.055], [8.104, 4.399, 20.097], [10.132, 9.654, 19.949], [1.749, 6.616, 23.339], [8.613, 0.175, 17.505], [8.75, 7.141, 21.254], [7.011, 1.931, 16.144], [8.75, 7.986, 24.813], [8.749, 10.427, 24.871], [6.843, 3.093, 20.777], [7.312, 8.486, 16.515], [0.209, 1.814, 16.439], [0.0, 2.778, 22.862], [5.526, 0.213, 19.556], [6.847, 7.88, 20.642], [3.497, 2.439, 20.493], [3.437, 9.148, 15.125], [5.251, 1.367, 23.341], [3.501, 8.03, 22.857], [1.749, 5.176, 24.867], [5.249, 5.176, 24.868], [3.447, 2.663, 17.302], [1.749, 1.367, 23.343], [8.751, 2.736, 24.816], [7.408, 9.69, 20.002], [4.964, 4.007, 20.722], [8.746, 5.176, 24.87], [6.998, 5.503, 23.054], [1.876, 6.732, 21.304], [7.003, 8.031, 22.856], [1.749, 7.985, 24.811], [7.002, 0.255, 23.054], [1.75, 10.426, 24.869], [3.453, 5.402, 20.525], [10.498, 4.03, 24.446], [5.276, 9.265, 21.062], [5.044, 6.718, 21.161], [3.151, 4.395, 18.716], [8.751, 1.368, 23.345], [10.497, 5.503, 23.056], [6.835, 3.758, 16.285], [3.034, 6.912, 19.181], [6.35, 7.276, 17.404], [7.242, 0.047, 16.307], [5.841, 10.188, 15.061], [5.485, 8.093, 18.783], [7.13, 5.472, 17.226], [10.415, 3.525, 16.343], [7.989, 9.64, 10.799], [1.53, 10.468, 15.972], [6.997, 4.26, 14.682], [8.677, 3.598, 17.224], [2.099, 3.944, 21.005], [2.41, 6.714, 16.299], [1.716, 9.245, 20.866], [5.946, 10.477, 17.59], [0.183, 4.221, 19.164], [0.036, 1.467, 19.301], [9.876, 1.827, 13.387], [4.749, 7.378, 13.728], [1.458, 0.086, 19.443], [7.684, 6.987, 18.949], [5.057, 3.755, 16.573], [3.079, 7.232, 14.709], [7.046, 1.736, 19.342], [10.346, 5.464, 16.939], [9.71, 7.408, 13.611]]}, "structure_after_r2SCAN": {"cell_angstrom": [10.5, 10.5, 30.0], "elements": "O O O O O O Si O O O O O Si Si O O Si O O Si O O Si Si O O O Si O Si Si O O O O O Si O O O Si O O Si Si Si O Si Si Si Si Si O O Si Si O O O O O Si O O Si O O O O O O O Hf O Hf Hf O Hf Hf Hf O Hf O O O O O O O Hf Hf O Hf Hf O O O O Hf O O O Hf O O O O Hf O O O O O Hf O O O Hf Hf Hf O Hf O O O Hf Hf O O O O O O O O O O Hf Hf O O O Hf O W O W W O O O W Na Na O O O O O O O O O O W O O W O O O", "tags": "110111010000111101000011111101010110011010100010111110011111100110000001211121212222122121212111212211212112111221112111122221221122122221211122111111111111111111111111111", "positions_angstrom": [[8.693, 2.957, 11.621], [1.645, 7.808, 14.066], [5.738, 10.232, 6.242], [7.388, 6.967, 12.602], [2.77, 5.5, 13.675], [4.183, 0.135, 10.767], [6.43, 6.566, 7.47], [9.672, 6.607, 11.185], [1.25, 0.537, 7.355], [0.655, 1.933, 5.234], [3.642, 8.702, 6.68], [6.142, 5.999, 8.992], [4.573, -0.114, 14.908], [4.807, 6.317, 9.826], [10.046, 1.32, 9.015], [10.477, 3.778, 14.658], [0.728, 7.141, 7.871], [1.807, 5.846, 11.304], [9.621, 7.134, 5.324], [8.644, 1.46, 8.209], [10.139, 5.967, 7.628], [3.02, 0.403, 5.562], [4.549, 3.653, 10.723], [9.716, 0.298, 13.723], [5.124, 6.842, 11.278], [6.005, 9.134, 12.064], [9.046, 4.906, 13.074], [2.183, 4.658, 12.36], [0.461, 9.756, 5.129], [5.888, 7.547, 12.503], [0.999, 1.764, 8.392], [4.521, 2.426, 9.682], [2.16, 6.698, 7.219], [0.948, 7.404, 9.412], [6.614, 1.084, 11.483], [4.944, 6.432, 6.756], [1.363, 0.512, 5.738], [7.684, 2.262, 9.301], [8.66, -0.073, 14.877], [7.773, 0.113, 7.983], [3.695, 1.071, 9.528], [8.379, 9.39, 5.813], [3.962, 0.969, 15.958], [7.14, 9.61, 6.87], [4.124, 10.233, 6.619], [3.674, 7.267, 7.391], [4.577, 0.464, 13.344], [10.28, 2.947, 6.219], [0.743, 7.007, 10.942], [8.935, 6.437, 12.659], [0.27, 8.675, 13.166], [7.326, 2.523, 10.906], [0.843, 3.732, 12.355], [0.056, 8.493, 7.276], [9.87, 8.713, 5.823], [5.329, 0.133, 11.952], [0.619, 9.997, 14.131], [1.047, 8.362, 11.76], [6.129, 3.641, 11.149], [3.441, 3.68, 11.917], [9.51, 9.749, 12.48], [9.252, 5.818, 6.272], [8.962, 2.128, 6.757], [4.062, 4.912, 9.844], [9.792, 3.425, 12.895], [9.746, 4.379, 5.628], [3.961, 7.389, 8.986], [6.796, 8.162, 7.533], [7.65, 5.815, 6.678], [4.055, 0.388, 8.113], [0.745, 3.134, 7.535], [2.139, 1.597, 9.512], [5.743, 6.125, 23.464], [0.727, 6.326, 19.163], [9.204, 0.14, 19.562], [2.241, 5.517, 17.944], [5.742, 2.241, 24.937], [4.05, 7.93, 20.816], [3.992, 3.537, 24.567], [0.606, 7.375, 20.831], [2.243, 2.241, 24.939], [7.494, 8.788, 24.564], [10.993, -0.242, 23.178], [7.492, 2.287, 22.982], [2.738, 1.362, 18.902], [5.745, 7.493, 24.935], [5.742, 9.933, 24.989], [5.732, 1.007, 21.36], [3.991, 2.286, 22.982], [9.44, 5.01, 18.733], [3.993, 8.787, 24.564], [9.3, 1.454, 21.282], [7.49, 3.537, 24.567], [0.743, 2.43, 20.868], [1.968, 9.328, 18.038], [2.242, 3.611, 16.688], [3.993, -0.241, 23.175], [5.114, 1.676, 18.947], [9.241, 6.123, 23.465], [0.496, 7.538, 22.978], [5.486, 6.456, 16.613], [3.954, 9.83, 19.797], [10.993, 8.785, 24.566], [2.218, 0.915, 21.339], [3.994, 5.01, 23.178], [8.107, 4.073, 19.967], [10.642, 9.177, 19.984], [2.242, 6.123, 23.462], [8.975, -0.25, 17.568], [9.256, 6.612, 21.344], [7.353, 1.571, 16.433], [9.243, 7.492, 24.936], [9.242, 9.934, 24.994], [7.243, 2.624, 20.859], [7.687, 8.158, 16.446], [0.569, 1.574, 16.283], [0.494, 2.285, 22.985], [6.024, -0.263, 19.681], [7.341, 7.417, 20.753], [3.977, 1.905, 20.681], [3.641, 9.018, 15.023], [5.744, 0.874, 23.464], [3.994, 7.536, 22.98], [2.242, 4.683, 24.99], [5.742, 4.683, 24.991], [3.895, 2.353, 17.504], [2.243, 0.873, 23.466], [9.244, 2.242, 24.94], [7.924, 9.255, 20.177], [5.343, 3.524, 20.867], [9.239, 4.683, 24.993], [7.491, 5.009, 23.177], [2.376, 6.255, 21.419], [7.496, 7.538, 22.979], [2.242, 7.492, 24.934], [7.495, -0.239, 23.177], [2.244, 9.932, 24.992], [3.896, 4.937, 20.604], [10.992, 3.537, 24.569], [5.787, 8.81, 21.217], [5.521, 6.252, 21.263], [3.534, 4.11, 18.746], [9.245, 0.874, 23.468], [10.99, 5.009, 23.179], [7.28, 3.408, 16.44], [3.536, 6.573, 19.275], [6.87, 6.945, 17.509], [7.568, -0.323, 16.403], [6.11, 9.978, 15.129], [6.029, 7.726, 18.948], [7.675, 5.181, 17.245], [10.889, 3.304, 16.292], [8.082, 9.638, 10.855], [1.76, 10.202, 16.011], [7.365, 3.732, 14.782], [9.176, 3.286, 17.225], [2.592, 3.438, 21.069], [2.828, 6.574, 16.239], [2.197, 8.77, 20.96], [6.288, 10.036, 17.684], [0.266, 3.787, 19.61], [0.527, 0.991, 19.391], [9.79, 1.846, 13.436], [4.912, 7.214, 13.752], [1.953, -0.368, 19.552], [8.261, 6.709, 19.0], [5.52, 3.478, 16.81], [3.176, 7.164, 14.596], [7.519, 1.25, 19.443], [10.848, 5.111, 17.129], [9.769, 7.444, 13.622]]}, "run_times": ["melt and quench of 2 cells with the learned potential PET-MAD, 64 runs (171 atoms): 2,325 to 6,696 s each on 4 vCPUs (AMD EPYC, Intel Xeon).", "r²SCAN relaxation, 127 runs (171 atoms): 141 to 1,203 s each on 16 vCPUs (AMD EPYC, Intel Xeon).", "HSE06 single point, 4 runs (171 atoms): 728 to 1,085 s each on 16 vCPUs (AMD EPYC, Intel Xeon)."]}